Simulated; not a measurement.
{"formula": "Cr2GeN", "space_group": "R-3m", "property": "a calculation that gave no result", "of": {"calculation": "magnetocrystalline anisotropy", "settings": {"functional": "r2SCAN", "self-consistent": false}}, "method": {"name": "magnetocrystalline anisotropy, for the crystal as relaxed in r²SCAN", "program": "dft"}, "notes": ["The remaining notes are on the crystal's structure and ground state.", "r²SCAN can give a metal moments that are too large, or that the real one lacks, and can choose the wrong order."], "caution": "The crystal's structure or ground state is in some doubt; see the notes after the results.", "structure": {"cell": {"a": 2.949, "c": 19.031}, "sites": [["Cr", "6c", 0, 0, 0.2259], ["Ge", "3a", 0, 0, 0], ["N", "3b", 0, 0, 0.5]], "relaxed_in": "r²SCAN", "starting_structure": "a calculated one from the Alexandria database"}, "ground_state": {"method": "r²SCAN", "program": "dft", "energy_above_hull_meV_per_atom": 89, "magnetic_order": "antiferromagnetic"}, "notes_on_the_results": {"notes": ["The anisotropy is not settled, since the spins' response to spin–orbit coupling comes out unstable. An unstable response may be the method's fault, or the calculated collinear order may be no minimum.", "The remaining notes are on the crystal's structure and ground state.", "In its magnetic order, a distortion strains the crystal by up to 2.3% and shifts atoms by up to 0.02 Å, which is averaged out in the structure that is given."]}, "run_times": {"this_calculation": ["r²SCAN single point with force-theorem magnetic anisotropy, stopped by an error, 3 runs (16 atoms, 224 k-points, spin-polarised): 72 s to 2.4 min each on 16 vCPUs (AMD EPYC), summing to 4.9 min."]}}